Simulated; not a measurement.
{"formula": "K3Y(BO3)2", "space_group": "Pnnm", "property": "Seebeck coefficient against doping and temperature", "of": {"carriers": "electrons"}, "method": {"name": "Boltzmann equation at a constant relaxation time, on r²SCAN's bands with spin–orbit coupling", "program": "The DFT code and BoltzTraP2 26.3.1", "known_error": "In our only tests with gaps over 1 eV in r²SCAN, on three oxides and TiCoSb, whose gaps reach 2.2 eV, it fell short of all 14 measured coefficients, typically by a third. Our checks add no k-points between the lines that a note describes, so a value can occasionally be off by several times what they show, above all where many bands cross near an edge, as in a supercell."}, "notes": ["Each mass is that of one parabolic band with as many electrons and the same conductivity or Seebeck coefficient.", "The values without an axis are for grains of all orientations side by side.", "While one sign of carrier conducts, the coefficient depends on how the relaxation time changes with energy, and not on its length. The second set of values has scattering in proportion to the density of states, which in doped crystals missed measurements by more, nearly always falling short, and sometimes had the wrong sign.", "The highest power factor is sought among the dopings of 10¹⁷ to 10²¹ per cm³ that give the coefficient the carriers' own sign, and leave the Fermi level within 0.5 eV of the gap.", "Doping only moves the Fermi level in the static crystal's bands, which is crude at 10²¹ per cm³. Phonon drag and polarons are left out, and whether the crystal can be so doped or so heated isn't calculated.", "The remaining notes are on the crystal's structure and ground state.", "The gap in r²SCAN is typically 20 to 30% too narrow, by our tests."], "values": {"net_doping_per_cm3": [1e+18, 1e+19, 1e+20, 1e+21], "seebeck_coefficient_microvolt_per_K": {"300 K": [-423, -231, -78, null], "600 K": [-513, -317, -139, null], "900 K": [-567, -370, -183, null]}, "seebeck_coefficient_with_scattering_by_density_of_states_microvolt_per_K": {"300 K": [-378, -189, -52, null], "600 K": [-466, -271, -101, null], "900 K": [-518, -321, -139, null]}, "seebeck_coefficient_by_axis_microvolt_per_K": {"a": {"300 K": [-424, -231, -79, null], "600 K": [-514, -318, -140, null], "900 K": [-568, -371, -184, null]}, "b": {"300 K": [-422, null, -78, null], "600 K": [-512, -316, -138, null], "900 K": [-565, -368, -181, null]}, "c": {"300 K": [-423, -231, -78, null], "600 K": [-513, -317, -139, null], "900 K": [-567, -370, -183, null]}}, "conductivity_over_relaxation_time_1e18_per_ohm_m_s": {"300 K": [0.049, 0.49, 4.8, null], "600 K": [0.048, 0.48, 4.7, null], "900 K": [0.047, 0.47, 4.6, null]}, "conductivity_over_relaxation_time_by_axis_1e18_per_ohm_m_s": {"a": {"300 K": [0.065, 0.65, 6.4, null], "600 K": [0.064, 0.64, 6.3, null], "900 K": [0.063, 0.62, 6.2, null]}, "b": {"300 K": [0.041, null, 4.0, null], "600 K": [0.04, 0.4, 3.9, null], "900 K": [0.039, 0.39, 3.8, null]}, "c": {"300 K": [0.041, 0.41, 3.9, null], "600 K": [0.04, 0.4, 3.9, null], "900 K": [0.039, 0.39, 3.8, null]}}, "fermi_level_above_the_conduction_band_bottom_eV": {"300 K": [-0.06, 0.0, 0.13, null], "600 K": [-0.18, -0.06, 0.11, null], "900 K": [-0.32, -0.13, 0.08, null]}, "conductivity_mass_in_electron_masses": {"300 K": [0.57, 0.58, 0.59, null], "600 K": [0.59, 0.59, 0.6, null], "900 K": [0.6, 0.6, 0.62, null]}, "seebeck_mass_in_electron_masses": {"300 K": [0.58, 0.58, 0.59, null], "600 K": [0.58, 0.58, 0.59, null], "900 K": [0.59, 0.59, 0.59, null]}, "highest_power_factor_over_relaxation_time_1e10_W_per_m_K2_s": {"300 K": 3.2, "600 K": 9.0, "900 K": 16}, "doping_at_that_power_factor_per_cm3": {"300 K": 4e+19, "600 K": 1e+20, "900 K": 2e+20}, "seebeck_coefficient_at_that_power_factor_microvolt_per_K": {"300 K": -130, "600 K": -131, "900 K": -135}, "gap_of_these_bands_eV": 3.75}, "structure": {"cell": {"a": 6.8, "b": 9.366, "c": 5.533}, "sites": [["K", "2a", 0, 0, 0], ["K", "4g", 0.2286, 0.3322, 0], ["Y", "2d", 0, 0.5, 0.5], ["B", "4g", 0.2366, 0.666, 0], ["O", "4g", 0.3071, 0.8046, 0], ["O", "8h", 0.2002, 0.5968, 0.2164]], "relaxed_in": "r²SCAN", "starting_structure": "a calculated one from the Materials Project"}, "ground_state": {"method": "r²SCAN", "program": "dft", "energy_above_hull_meV_per_atom": 0, "magnetic_order": "none"}, "notes_on_the_results": {"notes": ["The bands have a gap of 3.75 eV, against a gap of 3.75 eV without spin–orbit coupling.", "Within 0.3 eV of their bottom, the conduction bands have minima at Γ (one valley).", "The sums count the calculated bands' states within 1.2 eV of the band edges, with BoltzTraP2's limit on the Fermi function's argument (fd._FD_XMAX) set to 60. For the second set, our script finds the mean squared velocity at each energy in bins of 0.005 meV, on up to eight randomly shifted k-meshes.", "BoltzTraP2 interpolated the bands from 302 k-points that symmetry leaves distinct, and misses further points near the edges by about 1 meV. The crystal's lattice planes lie up to 9.4 Å apart, so each k-point near a band edge was put on a line of 12 across the zone, at right angles to those planes. As a check, the sums were repeated with lines of half as many, and with a Fourier series that is smoother from one line to the next, each time with other random shifts. That changes the given tables of Seebeck coefficients and conductivities by 5% or less, with a coefficient's size taken as at least 86 μV/K and at most 500. Any that it changes by over 5%, or doesn't give, is null, as is an axis's coefficient wherever its conductivity is. So is any mass or power factor that rests on one, or itself changes by over 10%, or whose best doping isn't settled.", "A Seebeck coefficient is also null where the Fermi level would lie over 0.5 eV beyond the gap, which wasn't calculated."]}, "run_times": {"this_property": ["r²SCAN+SOC single point with band energies, 3 runs (24 atoms, 36 k-points): from 21 s (bands at 30 k-points) to 50 s (bands at 78 k-points) on 16 vCPUs (AMD EPYC), summing to 1.8 min.", "r²SCAN+SOC single point with band energies (24 atoms, 36 k-points, bands at 195 k-points): 3.7 min on 16 vCPUs (Intel Xeon).", "BoltzTraP2, band interpolation and Boltzmann transport, 3 runs (24 atoms, 10 bands): from 12 s to 16 s (both of those: 302 irreducible k-points) on 4 vCPUs (Intel Xeon), summing to 42 s.", "BoltzTraP2, band interpolation and search for valleys (24 atoms, 10 bands, 113 irreducible k-points): 2 s on 4 vCPUs (Intel Xeon).", "Together these used 91 vCPU-minutes."]}}